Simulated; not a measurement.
{"formula": "In2ZrBr6", "space_group": "P4/mnc", "property": "spin–orbit splittings at the band edges", "method": {"name": "r²SCAN with spin–orbit coupling", "program": "dft", "known_error": "In our tests on 11 semiconductors with no atom heavier than tellurium, r²SCAN's split-off energies were typically 5% under the measured ones (in Carrier and Wei, arXiv:cond-mat/0403409), while its gaps are usually too narrow, and its spin splittings have had only one test against measurement (Sakano et al., arXiv:1205.3005)."}, "notes": ["The bands, and so the gap, were made self-consistent with spin–orbit coupling, with no atom moved.", "The crystal has an inversion, which with time reversal keeps every level twofold, so no band's spins are split.", "The remaining notes are on the crystal's structure and ground state.", "A real form can lie above another if it is made at high pressure or temperature. DFT can also misrank two forms, as r²SCAN puts rutile above anatase, and hcp Co above bcc.", "The gap of a halide in r²SCAN+rVV10 is typically 25 to 35% too narrow, by our tests."], "values": {"r²SCAN_gap_without_the_coupling_eV": 2.36, "r²SCAN_gap_with_the_coupling_eV": 2.32, "valence_top_at": "M", "conduction_bottom_at": "Γ", "valence_spin_splitting_meV": 0, "valence_spin_splitting_coefficient_α_eV_Å": 0, "conduction_spin_splitting_meV": 0, "conduction_spin_splitting_coefficient_α_eV_Å": 0}, "structure": {"cell": {"a": 7.206, "c": 10.891}, "sites": [["In", "4d", 0, 0.5, 0.25], ["Zr", "2a", 0, 0, 0], ["Br", "4e", 0, 0, 0.2424], ["Br", "8h", 0.1943, 0.3071, 0]], "relaxed_in": "r²SCAN+rVV10", "starting_structure": "a calculated one from the Materials Project"}, "ground_state": {"method": "r²SCAN+rVV10", "program": "dft", "energy_above_hull_meV_per_atom": 6, "magnetic_order": "none"}, "notes_on_the_results": {"notes": ["Without the coupling, neither edge is a threefold level that lies clear of the other bands, so no split-off energy is given.", "The remaining notes are on the crystal's structure and ground state.", "The crystal lies 6 meV per atom above another structure of this formula, one from OQMD in space group P2_1/c."]}, "run_times": {"this_property": ["r²SCAN single point, 2 runs (18 atoms): 14 s (36 k-points) and 15 s (64 k-points) on 4 vCPUs (AMD EPYC).", "r²SCAN single point with band energies (18 atoms, 36 k-points, bands at 29 k-points): 11 s on 16 vCPUs (AMD EPYC).", "r²SCAN single point with band energies (18 atoms, 36 k-points, bands at 6 k-points): 18 s on 4 vCPUs (AMD EPYC).", "r²SCAN+SOC single point with band energies (18 atoms, 36 k-points, with a search for the band edges over many further k-points): 20 s on 16 vCPUs (Intel Xeon).", "Together these used 11 vCPU-minutes."]}}